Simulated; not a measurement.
{"formula": "Sr2PdSn2O8", "space_group": "C2/m", "property": "large polarons", "method": {"name": "r²SCAN, by Fröhlich's model and Feynman's solution of it, from the band masses, the Born charges and the vibrations at Γ", "program": "dft", "known_error": "In our tests on six simple semiconductors and halides, the electrons' coupling lay within 20% of the value that follows from measurements in five (listed by Devreese, arXiv:cond-mat/0004497) and was half of it in CuCl (whose measured phonon we took from memory), and holes, edges of d or f bands and compounds of Pb, Bi or Po weren't tested."}, "notes": ["Spin–orbit coupling is left out. Where an edge is made of the levels of Sn, other than s levels, it can change that carrier's mass severalfold, and the other values change with the mass.", "Masses are in electron masses, at the polar phonons' energy from each band edge, and α is the Fröhlich coupling. The model leaves out short-range forces, which can trap a carrier whatever its α.", "Here k is in the reciprocal vectors of the cell that is given.", "The remaining notes are on the crystal's structure and ground state.", "The gap of an oxide of Zn, Cd, In or tetravalent Sn in r²SCAN is often half the real one."], "values": {"electron_frohlich_coupling": 3.52, "electron_polaron_binding_meV": 206, "electron_polaron_mass_m_e": 6.4, "hole_frohlich_coupling": 7.31, "hole_polaron_binding_meV": null, "hole_polaron_mass_m_e": null, "mean_longitudinal_polar_phonon_meV": 55}, "structure": {"cell": {"a": 11.816, "b": 6.421, "c": 5.283, "beta": 109.82}, "sites": [["Sr", "4i", 0.2807, 0, 0.8412], ["Pd", "2a", 0, 0, 0], ["Sn", "4h", 0, 0.2597, 0.5], ["O", "4i", 0.0944, 0, 0.3967], ["O", "4i", 0.3891, 0, 0.5224], ["O", "8j", 0.1002, 0.2134, 0.8951]], "relaxed_in": "r²SCAN", "starting_structure": "a guess, made by putting other elements into another crystal's structure, and relaxing or resizing it with learned potentials"}, "ground_state": {"method": "r²SCAN", "program": "dft", "energy_above_hull_meV_per_atom": 0, "magnetic_order": "none"}, "notes_on_the_results": {"notes": ["ε∞ is 4.17 and ε₀ is 9.56, and 1/ε∞ − 1/ε₀, as a mean over directions, is 0.136. The longitudinal polar modes that screen most lie between 27 and 81 meV.", "Electrons, at the zone-boundary point k = (0, 0, 0.5): the conductivity mass is 2.7, and α uses ⟨√m⟩² = 2.6. Summed over the polar modes, α is 3.52, and with a mean phonon of 56 meV the length √(ħ/2mω) is 5.1 Å. The polaron is bound by 206 meV, and its mass is 6.4. With the band's anisotropy, the coupling adds to the polaron's mass, to first order, as α = 3.94 would in a round band. So heavy a carrier, with so short a length, may really be a small polaron, which this model doesn't describe.", "Holes, at a point near k = (0, 0.26, 0.5): the conductivity mass is 13, and α uses ⟨√m⟩² = 12. Summed over the polar modes, α is 7.31, and with a mean phonon of 56 meV the length √(ħ/2mω) is 2.4 Å. The polaron is bound by 480 meV, and its mass is 300. With the band's anisotropy, the coupling adds to the polaron's mass, to first order, as α = 8.29 would in a round band. By direction and band, the masses run from about 4.2 to 19 or more, so one mass stands for them only roughly. The polaron's binding and mass count as no value, since so strongly coupled a carrier may well trap itself and hop, which a large polaron's model doesn't describe. Many carriers would lie further from the edge than the band was followed, so the conductivity mass and the polaron's mass are rough. Another valley at a point near k = (1, 0, −0.5), 0.08 eV further from the gap, is left out.", "Each band within 0.12 eV of an edge is calculated out to 0.4 Å⁻¹ from it, and interpolated smoothly between the calculated directions. The conductivity mass is from the carriers' mean squared speed in those bands, by Boltzmann's weights. Their kT is set to two fifths of the phonons' energy, so that a parabolic band's current would be carried at that energy.", "For the coupling and the range of masses, a band is taken as a parabola in each direction, which understates α and the polaron's mass where it flattens further out. Where it doesn't reach the phonons' energy, the parabola is fitted where it comes nearest to that, and is rough. In the coupling, a split-off band counts by its Boltzmann factor at 300 K, or is left out if it's over 0.04 eV away and flat in some direction. A polaron's mass is the conductivity mass times the factor that Feynman's whole solution gives for the ellipsoid that best fits its band."]}, "run_times": {"this_property": ["r²SCAN DFPT Γ-point phonons, permittivity and Born charges with their ground state (13 atoms, 105 k-points, further k-points of its own for the field's response): 31 s on 16 vCPUs (AMD EPYC).", "r²SCAN single point with band energies, 2 runs (13 atoms, 48 k-points): 6 s (bands at 105 k-points) and 9 s (bands at 196 k-points) on 16 vCPUs (AMD EPYC).", "r²SCAN single point with band energies, 7 runs (13 atoms, 48 k-points): from 4 s (bands at 1 k-point) to 6 s (bands at 20 k-points) on 4 vCPUs (AMD EPYC), summing to 36 s.", "Together these used 15 vCPU-minutes."]}}